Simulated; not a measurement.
{"formula": "YPd5P", "space_group": "P4/mmm", "property": "relaxed structure and formation energy", "method": {"name": "r²SCAN", "program": "dft", "known_error": "On alloys and other crystals with few anions or none in our tests, it missed measured formation enthalpies by 0.05 eV per atom and volumes by 1.5% on average. Its competing phases and elements may have used one too. Put on one zero, their energies agreed within 0.13 meV per atom in nine of ten, but about one magnetic run in fifty ended in another state."}, "notes": ["A learned potential took the relaxation's first steps, and DFT finished it. No distortion of lower symmetry was looked for, except any that an order of spins or orbitals brings, so the crystal may be unstable against one.", "The hull is built from a list of measured and predicted phases of these elements, in the same method. Most of those were relaxed by a learned potential and then loosely by DFT, which in a few left the potential's cell as it was.", "In our tests the cohesive energies of 22 transition metals missed by 0.4 eV per atom on average, and a compound carries its elements' errors in proportion.", "The states at the Fermi level are averaged over about 0.1 eV.", "A label such as Pd1 counts that element's sites, in the structure's order.", "Our list of phases has no other structure of this formula, so none was compared."], "structure": {"cell": {"a": 4.014, "c": 7.053}, "sites": [["Y", "1a", 0, 0, 0], ["Pd", "1c", 0.5, 0.5, 0], ["Pd", "4i", 0, 0.5, 0.3017], ["P", "1d", 0.5, 0.5, 0.5]], "relaxed_in": "r²SCAN", "before_relaxation": {"source": "a calculated one from the Alexandria database", "space_group": "P4/mmm", "cell": {"a": 4.046, "c": 7.104}, "sites": [["Y", "1a", 0, 0, 0], ["Pd", "1c", 0.5, 0.5, 0], ["Pd", "4i", 0, 0.5, 0.3018], ["P", "1d", 0.5, 0.5, 0.5]]}}, "values": {"formation_energy_eV_per_atom": -0.782, "energy_above_hull_meV_per_atom": 11, "cohesive_energy_eV_per_atom": 4.78, "band_gap_eV": 0.0, "states_at_fermi_level_per_eV_per_atom": 0.32, "unenhanced_sommerfeld_coefficient_mJ_per_K2_per_mol_of_atoms": 0.76, "density_g_per_cm3": 9.53, "volume_Å3_per_atom": 16.24, "magnetic_order": "none", "dimensions_of_bonding": 3, "is_polar": false, "nearest_neighbours_Å": {"Pd–P": 2.45, "Y–Pd": 2.84}, "neighbours": {"Y": "12 Pd (4 at 2.84 and 8 at 2.93 Å) [cuboctahedron]", "Pd1": "4 Y at 2.84 Å and 8 Pd at 2.93 Å [cuboctahedron]", "Pd2": "2 P at 2.45 Å (110° apart), 7 Pd (1 at 2.80, 4 at 2.84 and 2 at 2.93 Å) and 2 Y at 2.93 Å", "P": "8 Pd at 2.45 Å [PPd₈ cube]"}, "lowest_mixture_of_other_formulas": [{"formula": "Y2Pd21P6", "space_group": "Fm-3m", "share_of_atoms": 0.511, "formation_energy_eV_per_atom": -0.681, "structure_is_from": "Alexandria"}, {"formula": "Y4Pd12P", "space_group": "Im-3m", "share_of_atoms": 0.432, "formation_energy_eV_per_atom": -0.929, "structure_is_from": "Alexandria"}, {"formula": "Y3Pd20P6", "space_group": "Fm-3m", "share_of_atoms": 0.057, "formation_energy_eV_per_atom": -0.766, "structure_is_by_analogy": true}], "energy_above_that_mixture_meV_per_atom": 11}, "notes_on_the_results": {"notes": ["The formation energy is relative to hcp Y (ferromagnetic in r²SCAN, unlike the real metal; the moments lower it by about 40 meV per atom), fcc Pd (ferromagnetic in r²SCAN, unlike the real metal; the moments lower it by about 10 meV per atom) and black P (measured enthalpies usually start from red P or else from white P, which lies higher).", "The relaxed crystal is itself among the listed phases, one from Alexandria.", "No lower state came from starting with parallel spins."]}, "run_times": {"relaxation_and_ground_state": ["The learned potential PET-MAD, first guess at the structure, which DFT may not use (7 atoms): 16 s on 4 vCPUs (Intel Xeon).", "r²SCAN single point, 5 runs (7 atoms): from 7 s (72 k-points, spin-polarised) to 14 s (720 k-points) on 4 vCPUs (AMD EPYC), summing to 52 s.", "r²SCAN relaxation (7 atoms, 384 k-points, 6 steps): 18 s on 4 vCPUs (AMD EPYC).", "r²SCAN single point with band energies (7 atoms, 384 k-points, bands at 175 k-points): 21 s on 4 vCPUs (AMD EPYC).", "Together these used 7.1 vCPU-minutes."]}}